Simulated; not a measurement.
{"film": "amorphous In–Ga oxide (In:Ga = 1:5)", "defect": "none", "method": "Plane-wave PAW DFT in VASP 6.6.1, with the potentials In_d, Ga_d_GW, Zn, O and H, at 450 eV, in a periodic amorphous cell of about 72 metal atoms, made self-consistent at the one k-point (¼, ¼, ¼). Each run begins with a rough one in PBEsol, which in a charged cell gives a BRMIX warning, as it starts from neutral atoms. Every run is a single point at a structure that r²SCAN relaxed in our DFT code, in a cell that a learned potential had quenched. r²SCAN and LAK are meta-GGAs, and HSE06 is a screened hybrid. A quadrupole coupling, as NMR sees it, is C_Q = eQV_zz/h, where V_zz is the largest principal value in size of the electric field gradient at the nucleus, with the atoms at rest and no spin. η is that tensor's asymmetry, from 0 to 1, and near 1 the sign of C_Q means little. Q is 2.85783 for ²H, −25.58 for ¹⁷O, 772 for ¹¹⁵In, 107 for ⁷¹Ga and 122 for ⁶⁷Zn, in mb (Pyykkö, Mol. Phys. 116, 1328, 2018), the last good to 8%. The cores are frozen, so their polarisation is left out. Semicore r²SCAN frees the s and p shells under the metals' d shells, with their _sv_GW potentials at 520 eV. In, Ga and Zn count as bonded to O within 2.65, 2.35 and 2.5 Å, and to H within 2.45, 2.2 and 2.25, and H to O within 1.3.", "film's_making": "The film is modelled by 8 cubic, periodic and stoichiometric cells of 180 atoms, with no surface and no hydrogen of their own. A learned potential cooled each from a melt, at 10 K/ps from 1,900 to 700 K, at no pressure. r²SCAN relaxed the cells to zero pressure, though a cube keeps a shear stress of about 1 GPa, and aged them: it put a vacancy (neutral, and +2) or a proton at each O, or a hydride beside each metal atom, relaxed, undid that and relaxed again, and kept any form that was over 0.04 eV lower with no O–O or metal–metal bond. A wider search can still find lower ones. A sputtered or ALD film isn't made so, and its structure may differ.", "known_errors": "Against PySCF's r²SCAN with all electrons in 11 small molecules, the gradients at In, Ga and Zn were on average 10 to 12% too small with the usual potentials, and 2 to 4% with semicore ones, which free the next s and p shells. With either they were about 4% too small at O, and 3% too large at H. In four cells of amorphous InGaZnO₄, semicore potentials raised In's by 10%, Ga's by 9% and Zn's by 4%. No value here is corrected for that. In five defects' cells with the usual potentials, a cutoff of 600 eV or four k-points moved an element's in r²SCAN by under 1% on average. No larger cell was tried, and no second code has repeated a film.", "lab_check": "Against seven measured couplings of Zn, Ga and O in crystalline oxides and hydroxides, r²SCAN's median miss was 20%, which misses our bar of 15%, LAK's 20% and HSE06's 18%. r²SCAN's were 20 to 26% too small at three Ga, 43% at the one Zn, and up to 17% too large at three O. With semicore potentials, which we tried afterwards, its median miss was 18%. We found none at In or H, or in a film.", "series": "Quadrupole couplings: perfect cells of amorphous In–Ga oxide (In:Ga = 1:5)", "cell": {"name": "cell 2", "atoms": "In12 Ga60 O108", "side_Å": 12.98, "film's_density_g/cm³": 5.5}, "¹¹⁵In": {"columns": "the atom (and its neighbours), its shortest and longest bonds in Å, C_Q in MHz in r²SCAN, LAK, HSE06 and semicore r²SCAN, and η in r²SCAN", "rows": ["0 (6 O) 2.00 2.57 -429 -427 -452 -456 0.26", "1 (6 O) 2.09 2.39 242 240 254 251 0.52", "2 (5 O) 2.08 2.26 237 235 246 282 0.42", "3 (5 O) 2.04 2.16 286 284 300 317 0.77", "4 (6 O) 2.10 2.32 216 213 227 229 0.66", "5 (6 O) 2.07 2.39 244 242 255 259 0.86", "6 (6 O) 2.12 2.40 156 153 164 163 0.65", "7 (6 O) 2.05 2.54 -251 -249 -266 -267 0.21", "8 (5 O) 2.09 2.16 145 145 151 164 0.76", "9 (6 O) 2.13 2.64 290 286 303 332 0.40", "10 (6 O) 2.12 2.26 98 97 102 -108 0.96", "11 (6 O) 2.04 2.32 201 198 210 213 0.23"], "mean_size_of_C_Q_MHz": {"all": {"r²SCAN": 233, "LAK": 231, "HSE06": 244, "semicore r²SCAN": 253}, "the 3 with 5 O": {"r²SCAN": 223, "LAK": 222, "HSE06": 232, "semicore r²SCAN": 254}, "the 9 with 6 O": {"r²SCAN": 236, "LAK": 234, "HSE06": 248, "semicore r²SCAN": 253}}}, "⁷¹Ga": {"columns": "the atom (and its neighbours), its shortest and longest bonds in Å, C_Q in MHz in r²SCAN, LAK, HSE06 and semicore r²SCAN, and η in r²SCAN", "rows": ["12 (5 O) 1.88 2.18 -8.1 -8.2 -8.4 -8.8 0.47", "13 (4 O) 1.79 1.89 -21.5 -21.6 -22.4 -23.4 0.78", "14 (5 O) 1.90 1.98 22.8 22.8 23.5 25.1 0.55", "15 (4 O) 1.82 1.88 -13.4 -13.3 -13.8 -14.6 0.50", "16 (6 O) 1.91 2.20 8.2 8.5 8.5 8.9 0.23", "17 (5 O) 1.90 2.06 15.7 15.8 16.1 17.8 0.96", "18 (4 O) 1.82 1.87 21.2 21.3 21.9 22.8 0.37", "19 (5 O) 1.84 2.25 -19.1 -19.3 -19.9 -21.1 0.69", "20 (4 O) 1.82 1.87 12.6 12.6 12.9 14.0 0.58", "21 (5 O) 1.83 2.04 -17.6 -17.8 -18.3 -19.1 0.43", "22 (5 O) 1.81 2.22 25.6 26.0 26.4 27.4 0.52", "23 (4 O) 1.81 1.89 -14.8 -14.9 -15.4 -16.9 0.72", "24 (6 O) 1.85 2.31 27.2 27.5 27.9 28.3 0.68", "25 (4 O) 1.80 1.89 -18.0 -18.1 -18.6 -19.5 0.45", "26 (6 O) 1.93 2.06 -4.3 -4.3 -4.4 -4.7 0.74", "27 (6 O) 1.91 2.24 -11.7 -11.7 -12.0 -12.1 0.80", "28 (4 O) 1.81 1.90 10.9 10.8 11.1 11.6 0.63", "29 (4 O) 1.81 1.89 18.6 18.6 19.2 19.8 0.63", "30 (5 O) 1.87 1.99 16.6 16.7 17.1 17.9 0.63", "31 (6 O) 1.92 2.32 -9.5 -9.6 -9.8 -10.0 0.69", "32 (4 O) 1.82 1.85 -9.3 -9.4 -9.7 -10.6 0.59", "33 (4 O) 1.84 1.89 -14.3 -14.2 -14.7 -15.8 0.41", "34 (4 O) 1.81 1.88 -18.2 -18.4 -19.0 -19.4 0.07", "35 (4 O) 1.80 1.87 17.8 17.8 18.4 19.2 0.73", "36 (4 O) 1.81 1.88 -13.0 -13.0 -13.6 -14.0 0.76", "37 (4 O) 1.84 1.94 12.6 12.6 13.0 13.9 0.85", "38 (4 O) 1.83 1.97 18.4 18.5 19.3 19.9 0.79", "39 (4 O) 1.83 1.93 13.7 13.6 14.1 14.4 0.24", "40 (4 O) 1.82 1.85 -9.4 -9.5 -9.9 -10.4 0.70", "41 (4 O) 1.85 1.89 11.8 12.0 12.4 12.9 0.83", "42 (5 O) 1.87 2.03 9.0 9.2 9.4 9.3 0.41", "43 (5 O) 1.81 2.09 -25.1 -25.3 -26.2 -27.4 0.18", "44 (4 O) 1.83 1.86 9.1 9.2 9.5 10.3 0.76", "45 (5 O) 1.91 1.98 25.2 25.3 26.0 27.1 0.28", "46 (4 O) 1.81 1.87 22.1 21.9 22.6 23.8 0.65", "47 (5 O) 1.85 2.06 -20.1 -20.3 -20.9 -22.1 0.43", "48 (5 O) 1.82 2.18 21.0 21.4 21.7 -22.2 0.99", "49 (4 O) 1.80 1.91 16.0 16.1 16.7 17.3 0.39", "50 (4 O) 1.83 1.95 21.8 22.0 22.5 23.5 0.62", "51 (4 O) 1.84 1.90 14.8 14.7 15.2 16.2 0.74", "52 (4 O) 1.85 1.96 27.8 27.9 28.6 30.1 0.26", "53 (4 O) 1.83 1.86 -18.0 -18.1 -19.0 -19.2 0.86", "54 (4 O) 1.83 1.86 21.5 21.3 22.1 23.3 0.26", "55 (5 O) 1.85 2.08 -12.4 -12.6 -12.9 -13.8 0.51", "56 (4 O) 1.80 1.94 -22.7 -22.7 -23.5 -24.9 0.62", "57 (5 O) 1.87 1.95 7.4 7.4 7.6 8.2 0.55", "58 (4 O) 1.84 1.87 -6.0 -5.9 -6.1 -6.3 0.41", "59 (4 O) 1.82 1.84 12.5 12.5 13.0 13.6 0.58", "60 (5 O) 1.88 2.02 -17.3 -17.6 -18.0 -18.5 0.94", "61 (5 O) 1.84 2.28 19.4 19.7 20.1 20.1 0.59", "62 (5 O) 1.91 2.02 14.9 15.0 15.4 16.1 0.35", "63 (4 O) 1.82 1.91 13.3 13.2 13.8 14.2 0.17", "64 (4 O) 1.85 1.85 16.7 16.7 17.4 18.3 0.88", "65 (5 O) 1.84 2.05 18.3 18.3 18.8 19.9 0.62", "66 (5 O) 1.88 2.02 22.3 22.4 22.8 24.4 0.31", "67 (4 O) 1.85 1.89 20.9 21.0 21.5 22.8 0.67", "68 (5 O) 1.89 2.14 -20.4 -20.6 -21.2 -22.3 0.42", "69 (4 O) 1.85 1.88 12.9 13.1 13.4 13.8 0.21", "70 (4 O) 1.78 1.89 12.8 12.9 13.4 14.3 0.88", "71 (6 O) 1.92 2.06 10.3 10.3 10.6 11.5 0.78"], "mean_size_of_C_Q_MHz": {"all": {"r²SCAN": 16.1, "LAK": 16.2, "HSE06": 16.7, "semicore r²SCAN": 17.5}, "the 34 with 4 O": {"r²SCAN": 15.8, "LAK": 15.9, "HSE06": 16.4, "semicore r²SCAN": 17.2}, "the 20 with 5 O": {"r²SCAN": 17.9, "LAK": 18.1, "HSE06": 18.5, "semicore r²SCAN": 19.4}, "the 6 with 6 O": {"r²SCAN": 11.9, "LAK": 12.0, "HSE06": 12.2, "semicore r²SCAN": 12.6}}}, "¹⁷O": {"columns": "the atom (and its neighbours), its shortest and longest bonds in Å, C_Q in MHz in r²SCAN, LAK, HSE06 and semicore r²SCAN, and η in r²SCAN", "rows": ["72 (Ga3) 1.88 2.04 3.68 3.56 3.78 3.69 0.62", "73 (InGa3) 1.86 2.28 -3.14 -2.99 -3.26 -3.14 0.78", "74 (Ga3) 1.84 2.24 4.96 4.70 5.09 4.98 0.20", "75 (Ga3) 1.83 1.99 4.44 4.12 4.67 4.45 0.54", "76 (Ga3) 1.83 2.06 5.65 5.41 5.79 5.67 0.38", "77 (Ga3) 1.81 1.98 -3.83 -3.59 -3.96 -3.84 0.90", "78 (InGa2) 1.87 2.13 6.53 6.17 6.74 6.55 0.12", "79 (InGa2) 1.85 2.13 5.74 5.44 5.88 5.76 0.70", "80 (InGa2) 1.84 2.13 5.41 5.03 5.62 5.42 0.63", "81 (InGa2) 1.83 2.10 4.31 4.00 4.50 4.32 0.93", "82 (InGa2) 1.85 2.13 5.45 5.03 5.67 5.45 0.77", "83 (Ga3) 1.83 1.93 5.12 4.77 5.31 5.14 0.60", "84 (In2Ga2) 1.97 2.22 1.77 1.62 1.87 1.77 0.78", "85 (Ga3) 1.85 2.03 5.62 5.34 5.76 5.63 0.62", "86 (Ga3) 1.82 1.97 5.36 4.85 5.61 5.37 0.45", "87 (Ga3) 1.85 1.96 3.95 3.71 4.09 3.97 0.65", "88 (Ga3) 1.85 1.92 4.01 3.79 4.12 4.03 0.60", "89 (InGa2) 1.82 2.20 6.33 5.91 6.55 6.34 0.20", "90 (InGa2) 1.86 2.16 5.67 5.30 5.89 5.68 0.63", "91 (Ga3) 1.86 1.89 4.99 4.66 5.16 5.01 0.49", "92 (Ga3) 1.82 1.91 6.60 6.20 6.79 6.62 0.12", "93 (Ga3) 1.85 2.02 5.66 5.21 5.89 5.67 0.29", "94 (Ga4) 1.92 2.28 1.64 1.57 1.70 1.64 0.97", "95 (Ga3) 1.89 2.02 6.21 5.88 6.37 6.22 0.49", "96 (Ga3) 1.84 1.95 4.99 4.67 5.16 5.00 0.13", "97 (Ga3) 1.83 2.14 4.85 4.55 5.02 4.86 0.67", "98 (Ga3) 1.87 1.92 7.00 6.65 7.16 7.03 0.26", "99 (Ga3) 1.80 1.98 4.67 4.41 4.80 4.68 0.47", "100 (Ga3) 1.81 1.93 5.20 4.85 5.38 5.21 0.32", "101 (Ga3) 1.85 1.87 4.97 4.66 5.13 4.98 0.06", "102 (InGa2) 1.92 2.08 6.02 5.71 6.22 6.03 0.40", "103 (InGa2) 1.85 2.10 4.74 4.42 4.93 4.75 0.19", "104 (InGa2) 1.83 2.23 4.70 4.37 4.86 4.70 0.30", "105 (Ga3) 1.88 1.95 4.26 4.05 4.38 4.28 0.47", "106 (In2Ga2) 1.88 2.40 -4.09 -3.94 -4.20 -4.11 0.84", "107 (Ga3) 1.88 1.91 6.45 6.04 6.67 6.47 0.19", "108 (In2Ga) 1.79 2.13 4.91 4.56 5.13 4.91 0.57", "109 (Ga3) 1.82 2.08 -4.46 -4.21 -4.62 -4.48 0.40", "110 (Ga3) 1.81 2.04 4.81 4.47 5.02 4.82 0.51", "111 (InGa2) 1.83 2.12 6.35 5.96 6.55 6.36 0.65", "112 (InGa2) 1.84 2.10 5.43 5.01 5.63 5.43 0.68", "113 (Ga3) 1.84 1.95 4.84 4.62 4.98 4.86 0.59", "114 (Ga3) 1.84 1.97 5.10 4.68 5.36 5.12 0.53", "115 (InGa3) 1.85 2.29 -4.02 -3.92 -4.08 -4.02 0.43", "116 (Ga3) 1.83 2.05 5.67 5.39 5.82 5.68 0.34", "117 (Ga3) 1.82 2.01 4.38 -4.09 4.61 4.40 0.98", "118 (Ga3) 1.85 1.89 4.53 4.06 4.78 4.54 0.78", "119 (In2Ga) 1.85 2.24 4.75 4.49 4.91 4.77 0.43", "120 (Ga3) 1.84 2.00 3.70 -3.53 3.86 3.71 0.99", "121 (InGa2) 1.84 2.10 3.01 2.73 3.23 3.01 0.56", "122 (In2Ga2) 1.87 2.57 3.39 3.17 3.48 3.39 0.86", "123 (Ga3) 1.85 2.06 3.24 3.05 3.35 3.26 0.77", "124 (Ga3) 1.81 1.95 6.20 5.82 6.41 6.22 0.15", "125 (Ga3) 1.80 1.95 4.80 4.42 4.99 4.81 0.21", "126 (Ga3) 1.84 1.93 6.03 5.64 6.23 6.05 0.14", "127 (Ga3) 1.86 2.18 4.86 4.44 5.11 4.89 0.72", "128 (InGa2) 1.83 2.18 6.13 5.82 6.28 6.14 0.09", "129 (InGa2) 1.83 2.14 5.65 5.20 5.90 5.66 0.48", "130 (In2Ga2) 1.93 2.22 3.78 3.63 3.88 3.78 0.59", "131 (Ga3) 1.84 2.10 4.11 3.91 4.23 4.12 0.47", "132 (Ga3) 1.78 1.99 5.87 5.56 6.03 5.89 0.38", "133 (In2Ga) 1.88 2.20 5.46 5.10 5.68 5.46 0.41", "134 (InGa2) 1.85 2.11 4.98 4.67 5.16 5.00 0.38", "135 (InGa3) 1.93 2.11 1.59 1.51 1.63 1.59 0.65", "136 (Ga3) 1.85 1.94 6.70 6.38 6.84 6.72 0.28", "137 (InGa2) 1.81 2.07 5.29 4.95 5.48 5.30 0.71", "138 (In2Ga2) 1.87 2.25 -3.37 -3.22 -3.47 -3.38 0.65", "139 (Ga3) 1.82 1.89 5.70 5.34 5.91 5.72 0.27", "140 (InGa2) 1.85 2.11 5.17 4.82 5.38 5.18 0.43", "141 (InGa2) 1.81 2.21 4.30 4.01 4.42 4.31 0.71", "142 (InGa3) 1.86 2.32 -2.68 -2.57 -2.74 -2.67 0.55", "143 (In2Ga2) 1.96 2.24 -3.06 -2.85 -3.17 -3.05 0.64", "144 (Ga3) 1.81 1.98 3.64 3.35 3.79 3.64 0.70", "145 (Ga3) 1.84 1.96 6.14 5.84 6.26 6.17 0.52", "146 (InGa2) 1.86 2.14 5.56 5.19 5.81 5.57 0.91", "147 (InGa2) 1.81 2.32 4.29 4.02 4.42 4.30 0.98", "148 (InGa2) 1.88 2.13 6.38 6.02 6.57 6.40 0.29", "149 (In2Ga) 1.80 2.13 5.88 5.47 6.11 5.87 0.69", "150 (InGa2) 1.82 2.22 5.17 4.82 5.37 5.18 0.27", "151 (InGa2) 1.82 2.16 6.04 5.64 6.26 6.06 0.84", "152 (In2Ga2) 1.95 2.24 2.95 2.82 3.08 2.95 0.39", "153 (In2Ga) 1.91 2.09 5.41 5.03 5.62 5.41 0.27", "154 (Ga4) 1.87 2.09 2.35 2.23 2.37 2.36 0.71", "155 (In2Ga2) 1.84 2.64 -2.91 -2.69 -3.07 -2.92 0.93", "156 (In2Ga) 1.81 2.14 5.04 4.60 5.33 5.05 0.74", "157 (Ga3) 1.83 2.02 5.28 4.99 5.41 5.30 0.38", "158 (InGa2) 1.84 2.39 5.71 5.38 5.91 5.73 0.48", "159 (Ga3) 1.81 1.93 3.92 3.64 4.06 3.93 0.68", "160 (Ga3) 1.86 2.10 5.35 5.18 5.42 5.36 0.69", "161 (Ga3) 1.86 1.90 4.74 4.46 4.91 4.76 0.26", "162 (Ga3) 1.83 1.90 5.65 5.29 5.83 5.67 0.35", "163 (InGa3) 1.86 2.54 -2.19 -2.04 -2.31 -2.22 0.81", "164 (Ga3) 1.80 1.94 4.97 4.65 5.16 5.00 0.61", "165 (InGa2) 1.84 2.21 5.48 5.18 5.69 5.50 0.21", "166 (InGa2) 1.88 2.13 5.27 4.95 5.44 5.27 0.38", "167 (InGa2) 1.85 2.16 5.65 5.29 5.86 5.67 0.52", "168 (Ga3) 1.87 1.98 4.70 4.37 4.92 4.72 0.20", "169 (Ga3) 1.88 1.95 4.63 4.39 4.74 4.65 0.13", "170 (Ga3) 1.82 2.32 5.01 4.71 5.20 5.03 0.36", "171 (In2Ga2) 1.89 2.26 -2.22 -2.10 -2.28 -2.24 0.24", "172 (Ga3) 1.82 1.97 5.71 5.33 5.95 5.73 0.07", "173 (In3Ga) 1.84 2.55 2.50 2.27 2.66 2.51 0.62", "174 (InGa2) 1.85 2.13 5.84 5.49 6.03 5.86 0.48", "175 (InGa2) 1.87 2.11 5.70 5.32 5.92 5.71 0.39", "176 (Ga3) 1.85 1.95 5.68 5.30 5.86 5.70 0.28", "177 (InGa2) 1.84 2.15 4.59 4.26 4.79 4.61 0.68", "178 (Ga3) 1.81 2.31 -4.98 -4.66 -5.18 -4.99 0.90", "179 (Ga3) 1.85 1.97 7.40 7.04 7.57 7.42 0.16"], "mean_size_of_C_Q_MHz": {"all": {"r²SCAN": 4.83, "LAK": 4.53, "HSE06": 5.0, "semicore r²SCAN": 4.84}, "the 91 with 3 metals": {"r²SCAN": 5.2, "LAK": 4.88, "HSE06": 5.39, "semicore r²SCAN": 5.22}, "the 17 with 4 metals": {"r²SCAN": 2.8, "LAK": 2.66, "HSE06": 2.9, "semicore r²SCAN": 2.81}}}, "run_times": ["r²SCAN ground state, with core levels and field gradients, in VASP (180 atoms): 622 s on 16 vCPUs (Intel Xeon).", "LAK ground state, with core levels and field gradients, in VASP (180 atoms): 851 s on 16 vCPUs (AMD EPYC).", "HSE06 ground state, with core levels and field gradients, in VASP (180 atoms): 3,797 s on 16 vCPUs (AMD EPYC).", "semicore r²SCAN ground state, with core levels and field gradients, in VASP (180 atoms): 2,027 s on 16 vCPUs (AMD EPYC)."]}